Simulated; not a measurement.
{"property": "capture of carriers at a defect's level", "host": "monoclinic ZrO₂", "formula": "ZrO2", "space_group": "P2_1/c", "defect": "Ni on a site of Zr", "symbol": "Ni_Zr", "level": "(+2/+1)", "method": "Every value is calculated by DFT, and not measured, in our plane-wave PAW DFT code. Each is under its method's name: the screened hybrid HSE06; DD-r²SCAN, which is r²SCAN with a share of 1/ε∞ = 0.206 of unscreened exact exchange; the middle-range hybrid HISS; or plain r²SCAN, whose gap is too narrow. The cell has 144 sites, on r²SCAN's lattice, with one mean-value k-point and smooth cutoffs centred on 510 eV (HSE06 and HISS) and 540 eV (DD-r²SCAN and r²SCAN). Each charge's start came from a search of many sites, shapes and spins in r²SCAN and HSE06. HSE06 relaxed those starts. To find two states that a downhill path joins, one charge's structure is then given the other charge and relaxed. Each method relaxed both states at those spins, and followed each along the line through the minima, with closed shells kept unpolarised. Lower electronic states were searched for at both minima's structures, and not at the other points. The points take a looser SCF tolerance than the default, which moved a test's energy by under 0.2 meV. Where the carrier leaves its orbital on the defect, the difference of the two curves is extended as a straight line. Levels have Kumagai and Oba's correction (Phys. Rev. B 89, 195205), and count from that method's own band edges. The ions beyond the cell are added, as a second vibration that a point charge displaces, to the relaxation energies, Huang–Rhys factors, light, barriers and cross-sections. Cross-sections follow Alkauskas, Yan and Van de Walle (Phys. Rev. B 90, 075202), on each method's anharmonic curves. All take HSE06's electron–phonon coupling with the bands within 26 meV of the edge, uncorrected for the cell's charge, and a point charge's Sommerfeld factor at HSE06's harmonic mean mass. That analysis is by our own code. There is no spin–orbit coupling, dispersion term, vibrational entropy or narrowing of the gap by vibrations.", "lab_check": {"result": "This kind missed most of the marks that were set before it was compared with measurements. Only its levels passed. The figures are HSE06's, mostly for Si, Ge and GaN, and no gate oxide or silicon nitride was checked.", "levels": "Passed in HSE06 and DD-r²SCAN, and missed in the other two. 55 of 57 were found, and missed by 0.13 eV on average (10% of the gap), and by up to 0.67. DD-r²SCAN's missed by 0.13, HISS's by 0.18 and r²SCAN's by 0.28. Differences within a host missed by 0.14 eV, which is 90% of their mean size, though those over 0.2 eV had the right sign in 93% of pairs. The only three in oxides (Ga₂O₃ and ZnO) were all about 0.4 eV too shallow (34 to 71% of their depth). HSE06's gaps of GaN and AlN are 8% too narrow, and the other hybrids' 5 to 16% too wide. Oxides' gaps may be further off.", "relaxation_energies": "Missed. 20 were too large by 0.17 eV on average (53% of the measured mean), as an offset and not a factor, and the other hybrids' were larger still. In GaN about 0.07 eV of that comes from how the measured ones are defined. Changes within a host were good to 28%, and those over 0.1 eV had the right sign in 96% of pairs. Ten phonon energies were 37% too low, largely as they leave out the ions beyond the cell.", "light": "Missed. All 16 energies were too low, by 0.45 eV on average (17%; DD-r²SCAN's missed by 12% and HISS's by 11%) and by up to 1.3 in ZnO, though changes over 0.2 eV within a host all had the right sign. Ten widths in GaN were within 11% on average, but their order was unreliable.", "cross_sections": "Missed badly. 30 of 44 got a value. The 16 that release under three times their relaxation energy were off by a median factor of 10, and by up to 10⁵. The other 14 were off by a median factor of about 6,000, and by up to 10¹⁰ or more, nearly all too low, as were all 7 at attractive centres.", "barriers": "Missed. The cross-sections' own had a value for only 11, which missed by 0.02 eV on average, or as much as their size. Of the 16 classical barriers on the curves, 8 were under 0.1 eV, and the rest were 0.12 to 2.3 eV. So a high barrier or a small cross-section here doesn't show that the real capture is slow."}, "known_error": "A random sample, of 69 levels of 25 defects, was repeated in HSE06 in a cell about twice as large, at one k-point. In gaps over 2 eV the levels moved by 0.3% of the gap on average, the relaxation energies by 1.5% of their mean and the barriers by 5% of theirs. In narrower gaps those were 1.3%, 7% and 27%, the last mostly in a few cases. Cross-sections typically moved under twofold, but at worst by over 10⁵ (in Ge). By the later, fuller set of those repeats, about one in nine distances between the minima, and one in seven Huang–Rhys factors, moved by 10% or more. Searching 26 crossings in all coordinates changed their barriers by about 20% of their mean, and lowered 5 by over 0.1 eV. In a small cell, VASP's HSE06 repeated 172 sums of the two relaxation energies to 0.3% of their mean in the wider gaps, and to 0.5% in the narrower. In one more it ended in another electronic state, and was 55% higher. A barrier that rests on an extended curve is rough. Searching 47 defects again, with three times the random moves, found a state that was over 0.1 eV lower at 5 of their 154 stable charges (3%), all in oxides.", "definitions": "Q is the mass-weighted distance along the straight line from the higher charge's minimum (x = 0) to the lower's (x = 1). A charge's relaxation energy is its energy at the other's structure above its own minimum. Its phonon energy is from the cell's curvature along Q about that minimum, and its Huang–Rhys factor counts the phonons in its relaxation. A barrier on the curves is the least classical energy at which the two states meet, with the carrier at its band's edge. Tunnelling or a crossing off the line can make a real activation energy far lower, and a repulsive centre's field adds to it. Marcus's is (released − λ)²/4λ, for the mean relaxation energy λ, where the two are within twofold. A capture is inverted if it releases more than the final charge's relaxation energy. Light's energies are vertical ones, between the level and that band's edge. They're given where they lie in the gap and both charges keep the carrier on the defect, and don't show that it glows. A width is at half height, for a Gaussian. It takes one vibration along the line for all those in the cell, and so is narrower than they would give wherever soft and stiff ones both take part. A cross-section is for direct capture by many phonons alone, into one final structure, and is the coefficient over √(3kT/m), with the density-of-states mass. It leaves out capture through excited or hydrogen-like states, other vibrations, Auger capture and light, so a real one can be far larger. The carrier is taken to be in its band, though many oxides trap holes by themselves. A host's atom between the sites, with an empty site beside it, has sometimes just swung aside by about 1 Å, with its bonds whole. A small v is a vacancy.", "notes_with_values_in_HSE06_unless_they_name_another_method": ["In this host HSE06 traps a hole with no defect, about 0.18 eV from its band's edge. So a defect binds one only by as much as its level is deeper than that.", "Some of these results are doubtful; see the notes after them."], "band_gap_eV": {"HSE06": 5.29, "DD-r²SCAN": 6.01, "HISS": 6.14, "r²SCAN": 4.15}, "level_above_valence_band_eV": {"HSE06": 0.49, "DD-r²SCAN": 0.84, "HISS": 0.91, "r²SCAN": -0.15}, "distance_between_the_minima_u½Å": {"HSE06": 2.37, "DD-r²SCAN": 2.47, "HISS": 2.58, "r²SCAN": 1.96}, "longest_move_of_an_atom_Å": {"HSE06": 0.16, "DD-r²SCAN": 0.13, "HISS": 0.14, "r²SCAN": 0.14}, "part_of_each_relaxation_energy_from_ions_beyond_the_cell_eV": 0.27, "states": [{"charge": 2, "net_spin_μB": 2, "structure_in_HSE06": "One Ni lies 0.39 Å from a 7-fold site of Zr, with 6 O at 1.84 to 2.00 Å.", "relaxation_is_a_rough_one_from_an_extended_curve_in": "DD-r²SCAN and r²SCAN", "relaxation_energy_eV": {"HSE06": 0.87, "DD-r²SCAN": 1.13, "HISS": 1.28, "r²SCAN": 0.6}, "phonon_energy_meV": {"HSE06": 31, "DD-r²SCAN": 35, "HISS": 36, "r²SCAN": 29}, "Huang_Rhys_factor": {"HSE06": 22.0, "DD-r²SCAN": 28.0, "HISS": 32.0, "r²SCAN": 14.0}}, {"charge": 1, "net_spin_μB": 1, "structure_in_HSE06": "One Ni lies 0.40 Å from a 7-fold site of Zr, with 6 O at 1.84 to 2.03 Å. Of the host's other atoms, these have drawn apart: Zr–O from 2.07 to 2.72 Å.", "relaxation_energy_eV": {"HSE06": 0.96, "DD-r²SCAN": 1.15, "HISS": 1.35, "r²SCAN": 0.7}, "phonon_energy_meV": {"HSE06": 35, "DD-r²SCAN": 38, "HISS": 39, "r²SCAN": 36}, "Huang_Rhys_factor": {"HSE06": 23.0, "DD-r²SCAN": 26.0, "HISS": 31.0, "r²SCAN": 15.0}}], "electron_capture": {"reaction": "Ni_Zr(+2) + e⁻ → Ni_Zr(+1)", "centre": "attractive", "energy_released_eV": {"HSE06": 4.8, "DD-r²SCAN": 5.17, "HISS": 5.22, "r²SCAN": 4.3}, "barrier_rests_on_an_extended_curve_in": "HSE06, DD-r²SCAN, HISS and r²SCAN", "barrier_on_the_curves_eV": {"HSE06": "over 2.5", "DD-r²SCAN": "over 2.5", "HISS": "over 2.5", "r²SCAN": "over 2.5"}, "Marcus's_barrier_eV": {"HSE06": "over 2.5", "DD-r²SCAN": "over 2.5", "HISS": "over 2.5", "r²SCAN": "over 2.5"}, "emitted_light_eV": {"HSE06": 3.84, "DD-r²SCAN": 4.03, "HISS": 3.87, "r²SCAN": 3.6}, "its_width_at_0_K_eV": {"HSE06": 0.47, "HISS": 0.58, "r²SCAN": 0.42}, "no_cross_section": "No usable electron–phonon coupling was obtained."}, "hole_capture": {"reaction": "Ni_Zr(+1) + h⁺ → Ni_Zr(+2)", "centre": "repulsive", "energy_released_eV": {"HSE06": 0.49, "DD-r²SCAN": 0.84, "HISS": 0.91, "r²SCAN": -0.15}, "barrier_rests_on_an_extended_curve_in": "DD-r²SCAN and r²SCAN", "barrier_on_the_curves_eV": {"HSE06": 0.05, "DD-r²SCAN": 0.02, "HISS": 0.03}, "Marcus's_barrier_eV": {"HSE06": 0.05, "DD-r²SCAN": 0.02, "HISS": 0.03, "r²SCAN": 0.25}, "absorbed_light_that_frees_the_carrier_eV": {"HSE06": 1.45, "DD-r²SCAN": 1.99, "HISS": 2.27, "r²SCAN": 0.55}, "no_cross_section": "No usable electron–phonon coupling was obtained."}, "agreement_between_methods": {"the_level_lies": {"in the gap's lower half": "HSE06, DD-r²SCAN and HISS", "outside the gap": "r²SCAN"}, "the_lower_barrier_on_the_curves_is": {"the hole's": "HSE06, DD-r²SCAN, HISS and r²SCAN"}, "the_electron's_capture_is": {"inverted": "HSE06, DD-r²SCAN, HISS and r²SCAN"}, "the_hole's_capture_is": {"not inverted": "HSE06, DD-r²SCAN, HISS and r²SCAN"}, "range_of_λ_among_the_hybrids_as_percent_of_its_mean": 36}, "atoms_in_HSE06": {"bonds_and_near_distances_that_change_most_Å_from_+2_to_+1": ["O4–O7 2.57 → 2.29", "Zr5–O4 2.552 → 2.721", "O7–Zr3 2.200 → 2.047", "O6–Zr4 2.659 → 2.528", "Zr1–O5 2.355 → 2.277", "O7–Zr2 2.230 → 2.157", "O4–Ni1 1.920 → 1.850"], "columns": "atom | place at x = 0, in Å from the defect's middle | move to x = 1, in Å | moments at x = 0 and 1, in μB | Bader charges likewise", "nearest_atoms": ["Ni1 | 0.00 0.00 0.00 | 0.02 0.02 0.00 | -0.03 -0.04 | 1.62 1.63", "O1 | -0.70 -0.78 -1.51 | 0.01 0.01 0.01 | 0.02 0.01 | -1.12 -1.12", "O2 | -1.61 0.92 0.00 | 0.00 0.01 -0.01 | 0.03 0.02 | -1.14 -1.15", "O3 | 0.98 1.30 -0.90 | 0.03 0.04 -0.03 | -0.01 -0.01 | -1.20 -1.23", "O4 | -0.91 -1.37 0.99 | 0.15 0.06 0.03 | 0.90 0.71 | -0.67 -0.76", "O5 | 1.46 -1.20 -0.47 | 0.04 0.04 -0.06 | 0.05 0.01 | -1.22 -1.23", "O6 | 0.74 0.97 1.59 | -0.02 0.12 -0.01 | 0.08 0.00 | -1.21 -1.24", "O7 | 1.36 -1.42 2.21 | -0.15 -0.03 -0.04 | 0.74 0.24 | -0.85 -1.20", "Zr1 | 2.69 0.25 -1.87 | -0.01 0.00 -0.01 | 0.00 0.00 | 2.73 2.73", "Zr2 | 2.29 -2.81 0.74 | -0.07 0.04 0.05 | 0.00 0.00 | 2.73 2.75", "Zr3 | -0.41 -2.42 3.07 | 0.02 0.05 -0.01 | 0.01 0.00 | 2.73 2.72", "Zr4 | -0.47 2.88 2.99 | 0.03 -0.03 -0.02 | 0.00 0.00 | 2.72 2.72", "Zr5 | -2.99 -2.83 0.73 | 0.01 -0.03 0.01 | 0.00 0.01 | 2.72 2.71"]}, "curves_in_HSE06": {"columns": "x | Q in u½Å | the cell's energy in eV above its own minimum, of Ni_Zr(+2) | of Ni_Zr(+1). Brackets mark a point that the curve leaves out, as one charge's electrons are changing their state there or before it, and a dash one that wasn't obtained.", "points": ["-2.00 | -4.74 | 2.598 | –", "-1.47 | -3.47 | 1.398 | (2.816)", "-0.96 | -2.27 | 0.600 | 1.919", "-0.47 | -1.12 | 0.144 | 1.225", "0.00 | 0.00 | 0.000 | 0.688", "0.25 | 0.59 | 0.040 | 0.413", "0.50 | 1.18 | 0.157 | 0.192", "0.75 | 1.77 | 0.345 | 0.050", "1.00 | 2.37 | 0.596 | 0.000", "1.42 | 3.36 | (0.815) | 0.158", "1.82 | 4.29 | – | 0.621", "2.20 | 5.20 | – | 1.421", "2.59 | 6.12 | – | 2.623"]}, "host_crystal": {"primitive_cell_Å": ["5.1534 0.0000 -0.0098", "0.0000 5.2249 0.0000", "-0.8617 0.0000 5.2606"], "supercell_matrix": [[-1, -2, -1], [1, -2, 1], [-2, 1, 1]], "nearest_image_Å": 12.5, "means_over_directions_in_r²SCAN": {"optical_permittivity": 4.86, "static_permittivity": 20.1, "mean_longitudinal_optical_phonon_meV": 87}, "masses_of_one_band_and_valley_in_HSE06": {"electron": {"density_of_states": 3.1, "harmonic_mean": 1.4}, "hole": {"density_of_states": 3.3, "harmonic_mean": 2.6}}}, "notes_on_the_results": {"notes_with_values_in_HSE06_unless_they_name_another_method": ["The search for starts, in HSE06 or r²SCAN, met a state well under its own lowest Ni_Zr(+2), at this charge or another, in which the host had rearranged further or another defect had formed. That state wasn't taken as a start.", "This Ni_Zr(+1) lies 0.07 eV above the lowest that was found at that charge, and so is metastable. The level between the two charges' lowest states is at 0.43 eV from the valence band's edge.", "The search for starts, in HSE06 or r²SCAN, met a state well under its own lowest Ni_Zr(+1), at this charge or another, in which the host had rearranged further or another defect had formed. That state wasn't taken as a start.", "In HSE06 and DD-r²SCAN a second electron changes its orbital between the two states, so a real capture probably passes through an excited state.", "In DD-r²SCAN the carrier changes its orbital on the defect between the minima. The curves keep to one orbital, so barriers beyond that change are less sure.", "In HISS and r²SCAN an atom ended over 0.25 Å from its start, so the values are for another structure than HSE06's.", "In r²SCAN the level lies outside the gap, so one of the two charges would give up its carrier to a band.", "With no defect, this host traps two holes in HSE06 as an O–O bond, and this level is little deeper than that, if at all. "]}, "run_times": ["HSE06 relaxation and search for lower electronic states in our DFT code, 4 runs (144 atoms): 43 to 83 s each on one H100.", "HSE06 in our DFT code: both charges' relaxations, the points of both curves, and the searches for lower electronic states (144 atoms): 376 s on one H100.", "HSE06 relaxation of the perfect supercell, and band edges in the primitive cell, in our DFT code (144 atoms): 16 s on one H200.", "DD-r²SCAN in our DFT code: both charges' relaxations, the points of both curves, and the searches for lower electronic states (144 atoms): 643 s on one H100.", "DD-r²SCAN relaxation of the perfect supercell, and band edges in the primitive cell, in our DFT code (144 atoms): 24 s on one H200.", "HISS in our DFT code: both charges' relaxations, the points of both curves, and the searches for lower electronic states (144 atoms): 481 s on one H100.", "HISS relaxation of the perfect supercell, and band edges in the primitive cell, in our DFT code (144 atoms): 33 s on one H200.", "r²SCAN in our DFT code: both charges' relaxations, the points of both curves, and the searches for lower electronic states (144 atoms): 1,308 s on 32 vCPUs (AMD EPYC 9755).", "r²SCAN relaxation of the perfect supercell, and band edges in the primitive cell, in our DFT code (144 atoms): 12 s on 32 vCPUs (AMD EPYC)."]}